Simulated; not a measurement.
{"formula": "BaInPbH", "space_group": "P3m1", "property": "refractive index and optical absorption", "method": {"name": "r²SCAN+rVV10 by independent particles, moved to HSE06's gap, without excitons, local fields, phonons or spin–orbit coupling", "program": "dft"}, "notes": ["The remaining notes are on the crystal's structure and ground state.", "Without spin–orbit coupling, the gap in r²SCAN+rVV10 of a compound of Pb, Bi or Po can be far wider than the real one, as it is in PbTe and Bi₂Te₃.", "With spin–orbit coupling a gap in r²SCAN+rVV10 is usually too narrow, so it needn't be nearer the real one than the gap without."], "caution": "Some of these results are doubtful; see the notes after them.", "values": {"refractive_index_at_589_nm": null, "onset_of_direct_absorption_at_1_per_μm_eV": null}, "structure": {"cell": {"a": 4.833, "c": 5.346}, "sites": [["Ba", "1a", 0, 0, 0], ["In", "1b", "1/3", "2/3", 0.4244], ["Pb", "1c", "2/3", "1/3", 0.5799], ["H", "1b", "1/3", "2/3", 0.0646]], "relaxed_in": "r²SCAN+rVV10", "starting_structure": "a calculated one from the Alexandria database"}, "ground_state": {"method": "r²SCAN+rVV10", "program": "dft", "energy_above_hull_meV_per_atom": 4, "magnetic_order": "none"}, "notes_on_the_results": {"notes": ["The unshifted direct gap is under 0.15 eV. The dipoles grow as one over that gap, and a shift doesn't shrink them, so the absorption near the edge can be far too high. So none of the figures in these notes is given as a value.", "Optical spectrum by independent particles, in the DFT code with r²SCAN+rVV10, without excitons, local fields, phonons or spin–orbit coupling. Every transition is moved up by 0.09 eV, which makes the least direct gap 0.20 eV, as in HSE06. That is also its band gap.", "The transition across r²SCAN+rVV10's least direct gap, at A, is allowed: its Kane energy 2|p|²/m is 6.65 eV, as a mean over polarisations (10 across c and 0.00 along c). That is summed over the 2 transitions within about 0.03 eV of the lowest.", "Averaged over polarisations, absorption reaches 1 per μm (10⁴ cm⁻¹) at 0.25 eV, which is 0.05 eV above the band gap of 0.20 eV, and 10 per μm at 1.24 eV. At 589 nm (2.10 eV) it is 53 per μm.", "Some polarisation reaches 1 per μm at 0.23 eV, and at 0.95 eV all of them do, a spread of 0.72 eV. By axis, it is first reached at 0.23 eV across c and 0.95 eV along c.", "Up to 7 eV, the mean ε₂, smoothed by 0.1 eV, has a peak of 24 at 2.4 eV.", "With the ions held, the mean permittivity is 20.92 in the static limit, for a long-wave index of 4.57 and a birefringence of 1.551. At 589 nm the mean refractive index is 4.88 (5.20 across c and 4.34 along c), with a birefringence of 0.858. That photon's energy lies above the direct gap, so the index there is the real part of a complex one, and can change fast with the wavelength. The mean index doesn't rise from 656 nm to 486, where it is 4.82 and 3.93, so it has no Abbe number.", "Sunlight (AM1.5G) offers 69.0 mA/cm² above the band gap of 0.20 eV, of which a film 500 nm thick on a mirror, with no reflection at its front, absorbs 68.1. With only the radiative loss of a perfect absorber with that gap, the film's efficiency would be 1.5%.", "With Pb, spin–orbit coupling could lower the edge by anything from almost nothing to about 1.2 eV, and no value from this spectrum is corrected for that. If p, d or f levels of Pb form a band edge, spin–orbit coupling mixes them, which can shrink the spread between polarisations."], "on_the_method": {"known_error": "Our tests don't cover a spectrum that fails its checks."}}, "run_times": {"this_property": ["HSE06 single point with band energies, 4 runs (4 atoms, 144 k-points): from 11 s (bands at 1 k-point) to 19 s (bands at 3 k-points) on 16 vCPUs, summing to 59 s.", "r²SCAN+rVV10 single point with independent-particle optics (4 atoms, 448 k-points, 45 bands, k·p interpolation between the k-points): 26 s on 4 vCPUs (AMD EPYC).", "r²SCAN+rVV10 single point with independent-particle optics (4 atoms, 448 k-points, 1 k-point for the optics, 11 empty bands): 15 s on 4 vCPUs (AMD EPYC).", "Together these used 18 vCPU-minutes."]}}